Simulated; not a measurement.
{"formula": "CaIn2S4", "space_group": "Cccm", "property": "point defect", "of": {"defect": "S vacancy", "site": ["S", "8k", 0.25, 0.25, 0.1818]}, "method": {"name": "r²SCAN supercell at one k-point, searched from several starting structures in PBEsol, corrected for its size, and set against HSE06's band edges", "program": "VASP 6.6.1, with our DFT code for the band edges and the permittivity, and pydefect 0.10.1 for the correction", "known_error": "Seven anion vacancies' levels were 0.6 eV from measured ones on average; formation energies were 0.5 eV off for Schottky and Frenkel pairs, nearly all in halides, and a like calculation of neutral oxygen vacancies was 0.8 eV off."}, "notes": ["The remaining notes are on the crystal's structure and ground state.", "The gap in r²SCAN is typically 20 to 30% too narrow, by our tests."], "caution": "Some of these results are doubtful; see the notes after them.", "structure": {"cell": {"a": 6.544, "b": 10.208, "c": 10.259}, "sites": [["Ca", "4a", 0, 0, 0.25], ["In", "8l", 0.0036, 0.2813, 0], ["S", "8k", 0.25, 0.25, 0.1818], ["S", "8l", 0.2117, 0.9292, 0]], "relaxed_in": "r²SCAN", "starting_structure": "a calculated one from the Open Quantum Materials Database"}, "values": {"host_band_gap_eV": 3.11, "stable_charges": [2, 0, -2], "further_charges_may_be_stable": true, "transition_levels": [{"charges": "+2/0", "above_valence_band_eV": 1.31, "below_conduction_band_eV": 1.8}, {"charges": "0/-2", "above_valence_band_eV": 2.47, "below_conduction_band_eV": 0.64}], "formation_energy_with_fermi_level_at_valence_band_top_eV": {"+2": -1.18, "+1": 0.3, "0": 1.44, "-1": 3.95, "-2": 6.37}, "formation_energy_with_fermi_level_in_mid_gap_eV": 1.44, "growth_for_these_energies": {"favours_the_defect": "most", "chemical_potentials_from_elements_at_0_K_eV": {"S": -1.03}, "in_equilibrium_with": ["the phases into which the crystal would decompose, in its place", "solid In₂S₃ from the Materials Project", "solid InS from the Materials Project"]}, "opposite_growth": {"chemical_potentials_from_elements_at_0_K_eV": {"S": 0.0}, "in_equilibrium_with": ["the phases into which the crystal would decompose, in its place", "elemental S"], "adds_to_formation_energy_eV": 1.03}, "capture_of_a_carrier": {"charge_before": 2, "captures": "electron", "zero_phonon_line_eV": 1.63, "relaxation_energy_eV": 1.26, "mean_phonon_energy_meV": 11, "huang_rhys_factor": 116.2, "classical_barrier_to_nonradiative_capture_eV": 0.03, "emission_peak_if_radiative_eV": null, "emission_width_at_300_K_eV": null}}, "ground_state": {"method": "r²SCAN", "program": "our DFT code", "energy_above_hull_meV_per_atom": 41, "magnetic_order": "none"}, "notes_on_the_results": {"notes": ["Charges from +2 to −2 were calculated, in a supercell of 56 atoms whose images lie 12.1 Å apart. There, at one mean-value k-point, away from Γ, VASP relaxed 14 defect structures with PBEsol, and then, with r²SCAN, the best at each charge that the defect held. A relaxation stops, often at its first step in the second functional, once it is predicted to gain under 4 meV more in the first or 8 meV in the second, and that gain is counted. One that runs out of steps may have up to 50 meV left. The size correction (after Kumagai and Oba) uses a static permittivity of 10.2 to 14.9 by axis. Of two sites it is on the one that is lowest at a charge of +2, by 0.07 eV in PBEsol. Its other charges were started only there, and on another site its levels may differ.", "Aligned by the mean electrostatic potential, HSE06's valence-band top lies 0.39 eV below r²SCAN's, and its conduction-band bottom 0.09 eV above r²SCAN's, whose gap is 2.63 eV with the supercell's settings. Unless it is said below, a deep level stays put while those edges move, so its depth changes by that edge's shift.", "The level (+2/0) takes more than one electron at once (negative U), and there the charge +1 lies 0.18 eV higher. The level (0/−2) takes more than one electron at once, but there the charge −1 lies 0.04 eV higher, so near that a negative U isn't shown.", "At a charge of +2, its 2 nearest In (at first 2.49 Å away) move about 0.85 Å outwards. At a charge of 0, its 2 nearest In (at first 2.49 Å away) move about 0.25 Å inwards. At a charge of −2, its 2 nearest In (at first 2.49 Å away) move about 0.5 Å inwards.", "These energies put the crystal 41 meV per atom above its competing phases of other formulas, so it is taken as level with them, which narrows the chemical potentials' range or fixes them.", "At a charge of +2 the defect can capture an electron from the conduction-band bottom, which frees 1.63 eV. The atoms then move, by 12.3 amu^½ Å in mass-weighted distance, and give 1.26 eV to phonons, so the emission peaks at 0.37 eV. Of that relaxation, 0.19 eV is the correction for the cell's size, mostly for the ions' polarisation beyond it. The motion and its forces are only those within the cell. By the forces that set off that motion, the phonons' mean energy is 11 meV, and so the Huang–Rhys factor is 116. That makes the band 0.28 eV wide at half its height in the cold, and 0.61 eV at 300 K. The two states' parabolas cross 0.03 eV up, which is the classical barrier to capture without light. Any error in HSE06's gap passes into these energies. This capture is at the level (+2/+1), 1.48 eV above the valence-band top and 1.63 eV below the conduction-band bottom. That isn't among the levels above, since the state at a charge of +1 misses being stable by 0.18 eV where it comes nearest. In that state, with one unpaired electron and 67% of the atoms' spin on one S and two In, its 2 nearest In (at first 2.49 Å away) move about 0.05 Å outwards. Stiff modes rule the phonons' mean energy, so the Huang–Rhys factor is a lower bound. By these energies so much of what the capture frees goes to phonons that it would hardly give light, so its peak and width are only for information. In our tests in GaN, this method's emission peaks were 0.15 to 0.9 eV too low.", "With the Fermi level less than 0.59 eV above the valence-band top its energy is below zero, so it would form until it had pushed the Fermi level back.", "HSE06 often makes so wide a gap too narrow, by a few tenths of an eV or, in the widest, by over 2 eV, so levels may lie further from one edge or both than is given, and one just inside the true gap may be missed. The edges' error also passes into the formation energies of charged states, and of those with a shallow or localised carrier."]}, "run_times": {"this_property": ["Our DFT code, r²SCAN single point (14 atoms, 32 k-points): 16 s on 4 vCPUs (Intel Xeon).", "Our DFT code, HSE06 single point with band energies (14 atoms, 32 k-points, bands at 4 k-points): 4.3 min on 16 vCPUs (Intel Xeon).", "Our DFT code, r²SCAN single point with band energies (14 atoms, 75 k-points, bands at 4 k-points): 28 s on 4 vCPUs (Intel Xeon).", "Our DFT code, r²SCAN DFPT Γ-point phonons, permittivity and Born charges with their ground state (14 atoms, 48 k-points, further k-points of its own for the field's response): 32 s on 16 vCPUs (AMD EPYC).", "pydefect, finite-size charge corrections, 17 runs: 2 s each on 4 vCPUs (AMD EPYC), summing to 34 s.", "Its runs, timed or not, include those on the perfect crystal, and any on an element, but not those behind its hull of competing phases."]}}